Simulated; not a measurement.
{"formula": "YIr2", "space_group": "Fd-3m", "property": "surface energy and work function", "of": {"face": "(1 1 0)", "terminations": ["Ir, with YIr at 1.33 Å beneath it as cut", "YIr, with Ir at 1.33 Å beneath it as cut"]}, "method": {"name": "r²SCAN on a slab", "program": "dft", "known_error": "In our r²SCAN tests, work functions were 0.2 eV too low on average and up to 0.7 (37 faces of 16 crystals), and five elements' mean surface energies within 21% of measurement; compounds' are untested."}, "notes": ["The surface stress is rough: in our test on one face of a metal, it went from 0.8 to 1.9 N/m with the mesh and the thickness.", "The cut breaks 34.8 Y–Ir (3.13 Å), 14.9 Ir–Ir (2.67 Å) and 5.0 Y–Y (3.26 Å) bonds per nm², for the two new faces together.", "The slab's two sides differ, so its energy and stress are their means, and any pair of numbers is in the order of the terminations.", "The slab is bare and stoichiometric. A learned potential (PET-OMat) chose its cut and starting positions, from which r²SCAN relaxed it, with its middle held. A reconstruction may have been missed, and no other thickness was tried.", "The values leave out spin–orbit coupling."], "caution": "The crystal's structure or ground state is in some doubt; see the notes after the results.", "values": {"mean_surface_energy_J_per_m2": 2.28, "work_function_eV": [4.43, 3.58], "mean_tensile_surface_stress_averaged_over_directions_N_per_m": 1.6, "outer_atoms_move_out_from_slab_middle_A": [{"Ir": -0.18}, {"Y": -0.16, "Ir": -0.23}]}, "structure": {"origin_choice": 2, "cell": {"a": 7.539}, "sites": [["Y", "8a", 0.125, 0.125, 0.125], ["Ir", "16d", 0.5, 0.5, 0.5]], "relaxed_in": "r²SCAN", "starting_structure": "a measured one from the Crystallography Open Database", "slab": {"atoms": 30, "thickness_A": 13.3, "surface_cell": {"a": 5.33, "b": 7.54, "gamma": 90.0}}}, "ground_state": {"method": "r²SCAN", "program": "dft", "energy_above_hull_meV_per_atom": 0, "magnetic_order": "none"}, "notes_on_the_results": {"notes": ["Another cut of this face gives 2.2 J/m².", "The remaining notes are on the crystal's structure and ground state.", "Spin–orbit coupling takes the ground state's density of states at the Fermi level from 0.52 to 0.73 per eV per atom. So large a change may come from a sharp peak, and is then unreliable."]}, "run_times": {"this_property": ["The learned potential PET-OMat, first guess at the structure, which DFT may not use (6 atoms): 11 s on 4 vCPUs (Intel Xeon).", "The learned potential PET-OMat, screening and relaxations of candidate slabs, 4 runs (at most 112 atoms): from 33 s (1 face) to 2.3 min (7 faces) on 16 vCPUs, summing to 4.0 min.", "r²SCAN relaxation in a fixed cell, 4 runs (cell with vacuum): from 32 s (24 atoms, 49 k-points, 6 steps) to 92 s (48 atoms, 28 k-points, 5 steps) on 16 vCPUs, summing to 3.5 min.", "r²SCAN relaxation in a fixed cell, 2 runs (cell with vacuum, 6 steps): 2.4 min (30 atoms, 35 k-points) and 2.8 min (24 atoms, 49 k-points) on 4 vCPUs (Intel Xeon 6975P-C).", "r²SCAN relaxation in a fixed cell (48 atoms, 25 k-points, cell with vacuum, 6 steps): 5 s on one H100 GPU.", "r²SCAN single point, 3 runs (cell with vacuum): from 29 s (24 atoms, 121 k-points) to 2.1 min (48 atoms, 66 k-points) on 16 vCPUs (Intel Xeon), summing to 4.1 min.", "r²SCAN single point, 10 runs: from 39 s (6 atoms, 1,815 k-points) to 8.2 min (48 atoms, 66 k-points, cell with vacuum) on 4 vCPUs, summing to 34 min.", "Together these used 5.7 vCPU-hours and 5 s of an H100.", "These runs were for 7 cuts of its faces together."]}}